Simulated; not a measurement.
{"formula": "BaAu2GaGe", "space_group": "P4/nmm", "property": "electric field gradients and quadrupole couplings", "method": {"name": "r²SCAN", "program": "dft", "known_error": "These runs use's own PAW data, which differ from the ground state's."}, "notes": ["The gradients are for atoms at rest. Vzz is the tensor's principal value of largest size. A coupling is the size of eQVzz/h, for the isotope's tabulated quadrupole moment Q (Stone, IAEA, INDC(NDS)-0833, 2021). A site's number counts its element's sites in the structure's order.", "Spin–orbit coupling is left out, which can move the gradients at and beside Au. In our tests it moved some heavy elements' by next to nothing, and Bi's in Bi₂Se₃ by over half."], "caution": "Some of these results are doubtful; see the notes after them.", "values": {"sites": {"Ba": {"Vzz_1e21_V_per_m2": 2.01, "asymmetry": 0.0, "isotope": "137Ba", "quadrupole_coupling_size_MHz": 11.5, "highest_NQR_line_MHz": 5.74}, "Au1": {"Vzz_1e21_V_per_m2": 0.93, "asymmetry": 0.0, "Vzz_axis": "along c", "isotope": "197Au", "quadrupole_coupling_size_MHz": 12.3, "highest_NQR_line_MHz": 6.17}, "Au2": {"Vzz_1e21_V_per_m2": -0.81, "asymmetry": 0.0, "Vzz_axis": "along c (towards a neighbouring Ge)", "isotope": "197Au", "quadrupole_coupling_size_MHz": 10.7, "highest_NQR_line_MHz": 5.33}, "Ga": {"Vzz_1e21_V_per_m2": -1.8, "asymmetry": 0.0, "isotope": "69Ga", "quadrupole_coupling_size_MHz": 7.46, "highest_NQR_line_MHz": 3.73}, "Ge": {"Vzz_1e21_V_per_m2": 3.28, "asymmetry": 0.0, "isotope": "73Ge", "quadrupole_coupling_size_MHz": 15.6, "highest_NQR_line_MHz": 2.59}}}, "structure": {"origin_choice": 2, "cell": {"a": 4.611, "c": 10.672}, "sites": [["Ba", "2c", 0.25, 0.25, 0.2471], ["Au", "2a", 0.75, 0.25, 0], ["Au", "2c", 0.25, 0.25, 0.6223], ["Ga", "2b", 0.75, 0.25, 0.5], ["Ge", "2c", 0.25, 0.25, 0.8719]], "relaxed_in": "r²SCAN", "starting_structure": "a calculated one from the Open Quantum Materials Database"}, "ground_state": {"method": "r²SCAN", "program": "dft", "energy_above_hull_meV_per_atom": 8, "magnetic_order": "none"}, "notes_on_the_results": {"notes": ["At Au1, a coarser mesh of k-points changes the gradient by 14%.", "At Au2, a coarser mesh of k-points changes the gradient by 16%.", "By Löwdin's projections in the DFT code, Au1's d orbitals hold 9.61 electrons, and dxy + dx²−y² − (dxz + dyz)/2 − dz² is +0.01, with z along the axis of Vzz; Au2's d orbitals hold 9.55 electrons, and dxy + dx²−y² − (dxz + dyz)/2 − dz² is −0.02, with z along the axis of Vzz. These counts move charge from anions to cations, so they compare only between sites with like neighbours, and to about 0.03 electron. A positive imbalance makes Vzz more positive, but uneven p orbitals, which aren't counted, often outweigh it.", "The gradient at Au1 and Au2 is less sure than the known error says. Those of linear gold(I) were 11 to 38% too small, and those of square-planar gold(III) up to 1.9 mm/s off, most of all where the measured one is near zero.", "At Ba, Ga and Ge, a coarser mesh of k-points may change the gradient by up to a quarter, or by 0.04 × 10²¹ V/m² where it is small."]}, "run_times": {"this_property": ["r²SCAN single point with electric field gradients (10 atoms, 1,690 k-points): 94 s on 4 vCPUs (Intel Xeon).", "r²SCAN single point with electric field gradients on a coarser k-mesh as a check (10 atoms, 784 k-points): 57 s on 4 vCPUs (Intel Xeon).", "r²SCAN single point (10 atoms, 384 k-points): 32 s on 4 vCPUs (AMD EPYC).", "Together these used 12 vCPU-minutes."]}}